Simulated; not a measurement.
{"formula": "Cs4La3USe8", "space_group": "R-3m", "property": "relaxed structure and formation energy", "method": {"name": "r²SCAN+rVV10", "program": "dft", "known_error": "On compounds of Pa to Cm in our tests, with or without rVV10, it missed over 50 measured formation enthalpies by 0.07 to 0.08 eV per atom and 147 volumes by 2.2% on average. Its competing phases and elements may have used any of our builds. Put on one zero, their energies agreed within 0.13 meV per atom in nine of ten, but about one magnetic run in fifty ended in another state."}, "notes": ["A learned potential took the relaxation's first steps, and DFT finished it. No distortion of lower symmetry was looked for, except any that an order of spins or orbitals brings, so the crystal may be unstable against one.", "The values with spin–orbit coupling rest on a further run, with no atom moved and the spins started along c. All the others leave it out. With Pa to Cm we haven't tested the coupling's effect on the formation energy against measurement, and it can differ much between functionals and between programs.", "The hull is built from a list of measured and predicted phases of these elements, in the same method. Most of those were relaxed by a learned potential and then loosely by DFT, which in a few left the potential's cell as it was.", "In our tests the cohesive energies of Th to Cm missed by up to 1 eV per atom.", "A label such as Cs1 counts that element's sites, in the structure's order.", "The formation energy is relative to bcc Cs, double hcp La, α-U and trigonal Se.", "Our list of phases has no other structure of this formula, so none was compared.", "A partly filled 5f shell has several states in r²SCAN, and a calculation can end in one that is up to 0.1 eV per atom above the lowest, with another gap and another ranking of the magnetic orders.", "The moments on uranium are the spins alone, without the orbital moment, which opposes the spin and is usually as large or larger. The real moments on uranium, and their order, may be quite different, or they may vanish.", "Uranium has no stable isotope, so this crystal is radioactive.", "Whether the band gap is direct is left open, since the calculated cell, of 32 atoms, is nearly 8 copies of a smaller one, whose bands it folds together. r²SCAN puts the filled 5f levels of uranium too high and the empty ones too low, so the real gap may be much wider than r²SCAN's.", "Its band edges weren't searched for again with spin–orbit coupling, so its gap with that may be too wide. Its two gaps alone don't show whether spin–orbit coupling has inverted the bands.", "With spin–orbit coupling a gap in r²SCAN+rVV10 is usually too narrow, unless the bands are inverted, so it needn't be nearer the real one than the gap without.", "r²SCAN+rVV10 can choose the wrong magnetic order, or give one to a crystal that really has none."], "caution": "Some of these results are doubtful; see the notes after them.", "values": {"formation_energy_eV_per_atom": -1.976, "energy_above_hull_meV_per_atom": 1, "cohesive_energy_eV_per_atom": 4.69, "band_gap_eV": 0.37, "density_g_per_cm3": 5.33, "volume_Å3_per_atom": 35.39, "magnetic_order": "antiferromagnetic", "kind_of_order_is_decided_in_this_method": false, "net_moment_μB_per_formula_unit": 0.0, "formation_energy_with_spin_orbit_eV_per_atom": -1.968, "band_gap_with_spin_orbit_eV": 0.17, "dimensions_of_bonding": 3, "is_polar": false, "nearest_neighbours_Å": {"U–Se": 2.99, "La–Se": 3.03, "Cs–Se": 3.61}, "neighbours": {"Cs1": "6 Se at 3.64 Å [CsSe₆ octahedron, angles 76 to 104°]", "Cs2": "6 Se at 3.61 Å [CsSe₆ octahedron, angles 75 to 105°]", "La": "6 Se at 3.03 Å [LaSe₆ octahedron, angles 85 to 95°]", "U": "6 Se at 2.99 Å [USe₆ octahedron, angles 86 to 94°]", "Se1": "3 La at 3.03 Å and 3 Cs at 3.61 Å", "Se2": "1 U at 2.99 Å, 2 La at 3.03 Å and 3 Cs (2 at 3.61 and 1 at 3.64 Å)"}, "lowest_mixture_of_other_formulas": [{"formula": "CsLaSe2", "space_group": "R-3m", "share_of_atoms": 0.75, "formation_energy_eV_per_atom": -2.095, "structure_is_by_analogy": true}, {"formula": "CsUSe2", "space_group": "P6_3/mmc", "share_of_atoms": 0.25, "formation_energy_eV_per_atom": -1.624, "structure_is_from": "Alexandria"}], "energy_above_that_mixture_meV_per_atom": 1}, "structure": {"cell": {"a": 8.864, "c": 24.965}, "sites": [["Cs", "3a", 0, 0, 0], ["Cs", "9e", 0.5, 0, 0], ["La", "9d", 0.5, 0, 0.5], ["U", "3b", 0, 0, 0.5], ["Se", "6c", 0, 0, 0.2313], ["Se", "18h", 0.1645, 0.8355, 0.5641]], "relaxed_in": "r²SCAN+rVV10", "before_relaxation": {"source": "a calculated one from the Alexandria database", "space_group": "R-3m", "cell": {"a": 8.924, "c": 25.139}, "sites": [["Cs", "3a", 0, 0, 0], ["Cs", "9e", 0.5, 0, 0], ["La", "9d", 0.5, 0, 0.5], ["U", "3b", 0, 0, 0.5], ["Se", "6c", 0, 0, 0.2307], ["Se", "18h", 0.1624, 0.8376, 0.5629]]}}, "notes_on_the_results": {"notes": ["Through its 6 Se, La shares edges with 4 La and 2 U. Through its 6 Se, U shares edges with 6 La. That count leaves out Cs.", "The magnetic order is undecided, since the orders that were compared may have ended in different structures or states."]}, "run_times": {"relaxation_and_ground_state": ["The learned potential PET-OMat, first guess at the structure, which DFT may not use (16 atoms): 7 s on 4 vCPUs (Intel Xeon).", "r²SCAN+rVV10 single point (16 atoms, 16 k-points, spin-polarised): 1.8 min on 4 vCPUs (Intel Xeon).", "r²SCAN+rVV10 single point, 6 runs (spin-polarised): from 34 s (16 atoms, 128 k-points) to 7.4 min (32 atoms, 32 k-points, light settings) on 16 vCPUs, summing to 17 min.", "r²SCAN+rVV10 relaxation, 5 runs (spin-polarised): from 1.7 min (16 atoms, 108 k-points, 2 steps) to 33 min (32 atoms, 64 k-points, 4 steps) on 16 vCPUs (Intel Xeon), summing to 47 min.", "r²SCAN+rVV10 single point (16 atoms, 50 k-points, light settings): 14 s on 4 vCPUs (Intel Xeon).", "r²SCAN+rVV10 single point with band energies, 3 runs (32 atoms, spin-polarised): from 5.3 min (12 k-points, bands at 12 k-points) to 15 min (64 k-points, bands at 55 k-points) on 16 vCPUs (Intel Xeon), summing to 35 min.", "r²SCAN+rVV10+SOC single point with band energies (32 atoms, 12 k-points, bands at 12 k-points): 42 min on 16 vCPUs (Intel Xeon).", "Together these used 38 vCPU-hours."]}}